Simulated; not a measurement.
{"formula": "RaMn2F6", "space_group": "P-31m", "property": "band gap", "method": {"name": "HSE06, without phonons or spin–orbit coupling, but for the values that name the coupling", "program": "dft"}, "notes": ["The least direct gap is taken within one spin.", "HSE06's band edges were sought on its k-mesh, at points where the ground state's bands lie at or near their edges, and where its own levels pointed to a narrower gap. So a place that symmetry doesn't fix is usually taken from those bands, and is only rough.", "Excitations within a partly filled d shell can absorb light far below this gap.", "That is with the moments along c, and is only an estimate, since a magnet's band edges may be other states in the two methods.", "Coordinates of k are in the reciprocal axes of the conventional cell.", "The remaining notes are on the crystal's structure and ground state.", "Nearly all the compounds of Ra from which the hull is built are copies of like elements' compounds, so a missing competing phase is likelier than usual.", "r²SCAN+U can choose the wrong magnetic order, or give one to a crystal that really has none."], "caution": "The crystal's structure or ground state is in some doubt; see the notes after the results.", "structure": {"cell": {"a": 5.629, "c": 5.697}, "sites": [["Ra", "1a", 0, 0, 0], ["Mn", "2d", "1/3", "2/3", 0.5], ["F", "6k", 0.3783, 0, 0.2933]], "relaxed_in": "r²SCAN+U (U = 1.7 eV on Mn)", "starting_structure": "a guess, made by putting other elements into another crystal's structure, with its cell estimated from like compounds, by learned potentials and a fit to DFT's volumes"}, "values": {"band_gap_eV": 4.33, "gap_type": "indirect", "valence_top_at": "near k = (0.67, −0.33, 0.13)", "conduction_bottom_at": "Γ", "least_direct_gap_eV": 4.51, "least_direct_gap_at": "Γ", "band_gap_with_spin_orbit_eV": 4.33, "sizes_of_the_largest_moments_within_atomic_spheres_μB": {"Mn": 4.28}}, "ground_state": {"method": "r²SCAN+U", "program": "dft", "energy_above_hull_meV_per_atom": 29, "band_gap_eV": 3.17, "band_gap_with_spin_orbit_eV": 3.18, "magnetic_order": "ferromagnetic", "kind_of_order_is_decided_in_this_method": false}, "notes_on_the_results": {"notes": ["Both edges belong to the majority spin.", "Spin–orbit coupling doesn't change the gap in r²SCAN+U on this structure, and so is taken not to change HSE06's.", "The remaining notes are on the crystal's structure and ground state.", "The magnetic order is undecided, since the lowest states are too close to rank with confidence.", "The gap depends on the order: in r²SCAN+U and on the same k-points, another state, with opposed spins and no net moment, has a gap that is 0.24 eV wider."], "on_the_method": {"known_error": "We have no test on such salts of divalent manganese, and in our tests on ten ionic halides without moments, to which it gave 4 to 6 eV, HSE06 was 1.1 to 2.6 eV narrower than the measured band gap."}}, "run_times": {"this_property": ["HSE06 single point with band energies (9 atoms, 4×4×4 k-mesh, bands at 1 k-point, spin-polarised): 25 s on 16 vCPUs (AMD EPYC)."]}}